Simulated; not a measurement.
{"formula": "La2ScZrAs4", "space_group": "P2/m", "property": "optical response and colour of a metal", "method": {"name": "r²SCAN", "program": "dft", "known_error": "In our tests on 21 metals, its reflectance near 633 nm missed the measured one by 4 percentage points in the median, but by 19 to 28 in copper, TiN and AuAl₂, and in an earlier test by 38 in VN."}, "notes": ["The spectrum is that of independent particles, without local fields or spin–orbit coupling. The free electrons' damping isn't calculated, but taken as 0.1 eV. The transitions between bands are smeared by 0.1 eV, and their lifetimes, which would smooth peaks and dips, are left out.", "A reflectance is a flat surface's at normal incidence, and the colour is that of its mirror reflection in daylight. They and ε are means over polarisations. The film is free-standing and has that mean ε, and the sunlight is AM1.5G. The sphere is far smaller than the wavelength, and a value for a range is a mean over photon energy.", "r²SCAN misplaces the f levels of La, so the transitions from or to them are unreliable.", "The lowest plasmon is taken as the first energy at which ε₁ rises through zero with an ε₂ under 2, or under 5 if that zero is sharp. The strongest peak of energy loss can lie far higher."], "values": {"unscreened_plasma_energy_of_free_electrons_eV": 3.56, "least_unscreened_plasma_energy_over_polarisations_eV": 3.48, "polarisation_of_plasmon_and_onset": "none, as they are those of the mean ε", "lowest_plasmon_eV": 0.88, "interband_onset_eV": null, "width_of_clear_window_above_plasmon_eV": 0.03, "reflectance_percent": {"450 nm": 38, "550 nm": 40, "633 nm": 40, "650 nm": 40}, "permittivity_at_633_nm": {"ε1": 11, "ε2": 12}, "interband_ε2": {"0.5 eV": 2.2, "0.75 eV": 0.96, "1 eV": 2.0, "1.25 eV": 6.6, "1.5 eV": 6.9, "2 eV": 12, "3 eV": 11, "5 eV": 9.9}, "colour_CIELAB": {"L*": 70, "a*": -2, "b*": 3, "C*": 3}, "sunlight_absorbed_by_an_opaque_piece_percent": 60, "daylight_through_a_10_nm_film_percent": 33, "width_of_hyperbolic_range_eV": 0.0, "absorption_of_a_small_sphere_in_water_um2_per_um3": {"400 to 700 nm": 12, "700 to 1350 nm": 4.6}, "mean_interband_ε2_from_800_to_2500_nm": 3.7}, "structure": {"cell": {"a": 7.096, "b": 4.098, "c": 7.16, "beta": 109.26}, "sites": [["La", "1a", 0, 0, 0], ["La", "1e", 0.5, 0.5, 0], ["Sc", "1f", 0, 0.5, 0.5], ["Zr", "1g", 0.5, 0, 0.5], ["As", "2m", 0.2412, 0, 0.7199], ["As", "2n", 0.2607, 0.5, 0.2798]], "relaxed_in": "r²SCAN", "starting_structure": "a calculated one from the Alexandria database"}, "ground_state": {"method": "r²SCAN", "program": "dft", "energy_above_hull_meV_per_atom": 34, "magnetic_order": "none"}, "notes_on_the_results": {"notes": ["The free electrons' plasma energy is 3.56 eV (3.6 along b, 3.6 at 7° from c and 3.5 nearly perpendicular to the bc plane). With the transitions between bands, the lowest plasmon lies at 0.88 eV, where the mean ε₁ rises through zero and ε₂, with the free electrons' part, is 2.7. With such a loss a zero counts only if its width is under a fifth of its energy, and this one's width is 0.11 eV, which depends on the assumed damping.", "Up to 8 eV, the mean ε₂ of the transitions between bands has a local peak of 13 at 2.3 eV. It is already over 1 at 0.3 eV, the lowest energy that is looked at, so no onset is given. It stays under 1 from the plasmon up to 0.91 eV, which is a clear window of 0.03 eV, less than the transitions are smeared by.", "At 633 nm, depending on the polarisation, the reflectance runs from 39 to 41%, a contrast of 2 points.", "Between 0.5 and 5 eV, a small sphere of it in water absorbs with its most prominent peak at 0.82 eV, where its cross-section for each volume is 26 μm² per μm³ and ε is −3.5 + 2.8i for the polarisation that absorbs most. By 5 eV that cross-section has risen further, to 45. The sphere's plasmon needs ε₁ near −3.5 and a small ε₂.", "From 4.97 eV to 5.91 eV, ε₁ is negative for one polarisation and positive for another. But to count as hyperbolic it has to be larger in size than ε₂ in both, and no such range is 0.05 eV wide. Within that stretch it comes nearest at 5.36 eV, where ε is −1.1 + 8.6i along b and 1.2 + 9.3i perpendicular to the ab plane."]}, "run_times": {"this_property": ["r²SCAN single point with independent-particle optics (8 atoms, 324 k-points, 143 bands, k·p interpolation between the k-points): 3.9 min on 4 vCPUs (AMD EPYC)."]}}